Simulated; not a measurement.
{"formula": "K3Hg2ZnF9", "space_group": "P-3m1", "property": "band gap", "method": {"name": "HSE06, without phonons or spin–orbit coupling, but for the values that name the coupling", "program": "dft", "known_error": "In our tests on 31 oxides and halides of Zn, Cd, Ga, In, Ge, Sn or Sb, HSE06's gap was nearly always narrower than the measured one, by 0.55 eV on average."}, "notes": ["HSE06's band edges were sought on its k-mesh, at points where the ground state's bands lie at or near their edges, and where its own levels pointed to a narrower gap. So a place that symmetry doesn't fix is usually taken from those bands, and is only rough.", "The change that spin–orbit coupling makes to the gap is from HSE06 made self-consistent with it.", "Coordinates of k are in the reciprocal axes of the conventional cell."], "values": {"band_gap_eV": 3.13, "gap_type": "indirect", "valence_top_at": "M", "conduction_bottom_at": "Γ", "least_direct_gap_eV": 3.52, "least_direct_gap_at": "near k = (0.07, 0, 0.14)", "band_gap_with_spin_orbit_eV": 3.03, "least_direct_gap_with_spin_orbit_eV": 3.42}, "structure": {"cell": {"a": 6.154, "c": 7.537}, "sites": [["K", "1a", 0, 0, 0], ["K", "2d", "1/3", "2/3", 0.3261], ["Hg", "2d", "1/3", "2/3", 0.8144], ["Zn", "1b", 0, 0, 0.5], ["F", "3e", 0.5, 0, 0], ["F", "6i", 0.1541, 0.8459, 0.6533]], "relaxed_in": "r²SCAN", "starting_structure": "a calculated one from the Alexandria database"}, "ground_state": {"method": "r²SCAN", "program": "dft", "energy_above_hull_meV_per_atom": 38, "band_gap_eV": 1.78, "band_gap_with_spin_orbit_eV": 1.7, "magnetic_order": "none"}, "run_times": {"this_property": ["HSE06 single point with band energies, 2 runs (15 atoms, bands at 2 k-points): 10 s (18 k-points) and 26 s (36 k-points) on 16 vCPUs.", "HSE06+SOC single point with band energies (15 atoms, 18 k-points, bands at 2 k-points): 2.7 min on 16 vCPUs (Intel Xeon).", "Together these used 53 vCPU-minutes."]}}